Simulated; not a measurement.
{"step": "NH3* → NH2* + H*", "covered_by": "PF3*, 3 in the cell, or 2.9 a nm²", "face": "Ir(111)", "about": "Part of a network of reactions for the thermal atomic layer deposition of Ir on itself. The slab was cut from the crystal at rev-vdW-DF2's lattice (a = 3.859 Å), and is 11.1 Å thick, with its lowest 67% of atoms held. In rev-vdW-DF2's tests of this slab with Cl, CO and an adatom, a finer k-mesh than the energies' moved an energy of adsorption by up to 0.02 eV (1.0%), a wider cell (where the site was the same) by 0.05 eV (2.3%), and more held layers by 0.06 eV (2.9%), where the percentages are of those energies' mean size.", "method": "Plane-wave PAW DFT in our DFT code. rev-vdW-DF2 made the structures and vibrations, from starts that learned potentials proposed, and r²SCAN+rVV10, optB88-vdW and RPBE are single points on those structures. optB88-vdW is close kin to rev-vdW-DF2, so their agreement shows little. RPBE has no dispersion, so it binds large fragments too weakly, to the slab and to each other. A star marks what is adsorbed. Energies are electronic, with no zero-point energy unless they say so. PET-MAD ran with D3 dispersion. The slab is Ir96, with its lowest 64 atoms held, in a cell of 1.03 nm² by 27.5 Å, with a dipole correction. Its k-mesh is 2×2 shifted for structures and 3×3 shifted for energies, which are extrapolated from a Gaussian smearing of 0.2 eV. Each energy had a search for lower electronic states. rev-vdW-DF2's also tested for a magnet, and the other methods have spin only where it found one. In a bond or a structure the slab's atoms are marked (s) and the layer's (l), and z is from the slab's highest atom under the layer alone. Atoms count as bonded within 1.22 times the sum of their covalent radii plus 0.1 Å, and hollows of different stacking aren't told apart. Wavenumbers are with the slab held still, so by the reduced mass the stretch of a bond to one of its atoms is too low, by up to about half where that atom is much the lighter. The layer is held still too, so the stretch of a heavy atom's bond to one of its light atoms can be several times too low. The layer's copies are spectators, and whatever the equation names is added to them. Every structure has that same count, which stay whole on the slab but are arranged anew, and its energy is taken against the layer alone, as its own search arranged it, which needn't be the lowest way. What is added can squeeze the spectators into the rest of a small cell, which can cost more than on a wide face at this coverage. Only a metal atom that is added, bare or in a complex, may bond to spectators, and not if one of its ligands is their like. Any other bond to one counts as another species, and so as another step. Whether such a layer would form, or last at a process's temperature, isn't tested here. Each reactant and product is at its lowest found, in a cell of its own with the whole layer.", "the_layer_alone_in_rev-vdW-DF2": {"copies_by_their_bonds": {"P to 1 Ir": 3}}, "search": "The learned potential PET-MAD began 18 scans and 40 guesses with the bonds half made, tried tops in 112 further arrangements of the spectators, and refined the lowest. DFT tried 3 of its lowest paths, and a lower one may exist. Moves between sites, of the spectators too, are taken to be faster than the step.", "known_errors": ["Against 15 barriers of small molecules on Ru, Rh, Ir and NiAl, derived from measurements (three are those of functionals that match molecular beams, one of them RPBE), the mean absolute error was 0.41 eV (46% of the mean size) in rev-vdW-DF2, 0.50 (55%) in r²SCAN+rVV10, 0.35 (39%) in optB88-vdW and 0.16 (18%) in RPBE. On average rev-vdW-DF2 put the 7 from the gas 0.56 eV (77%) too low, the 5 splittings on the surface 0.29 eV (31%) too low and the 3 recombinations 0.28 eV (22%) too high. In rev-vdW-DF2, 29 differences between them of over 0.2 eV (0.87 on average) were 58% off, and 86% had the right sign. So rev-vdW-DF2 missed our pass mark (0.2 eV and 25%, with differences under 50% off and 85% right in sign). RPBE met it. Trends between faces are barely tested. No measured case had a halogen, a precursor or a large ligand, or was on Mo or a silicide.", "That check is of clean faces. Among spectators only two values were checked, water's binding among O on Ru and CO's barrier to burning among O on Rh (with 0.44 of a layer, against the measured 0.5), and the mean absolute error was 0.18 eV (20% of the mean size) in rev-vdW-DF2, 0.33 (37%) in r²SCAN+rVV10, 0.18 (21%) in optB88-vdW and 0.27 (30%) in RPBE. These are too few for a pass.", "A lower arrangement may exist. A fragment that is no step's reactant has seldom had such a start.", "Of 161 random states and tops on covered faces, a search twice as long from another seed found one lower by over 0.1 eV for 29 (18%), by 1.12 eV at most, and only a higher one for 25. It found one for 1 of the 2 that had none.", "In 14 random cases with no spin in the narrower cells, VASP's r²SCAN+rVV10 gave the saddles' heights over their two ends within 0.008 eV of this program's on average (1.0% of their mean size), and 0.04 eV at worst."], "outcome": "The top is a saddle that was converged on DFT's forces, with a negative curvature along its mode. DFT relaxations from its two sides gave the structures before and after it. Those could stop at 0.05 eV/Å, so either may be a shelf and no true minimum.", "top_above_the_reactants_eV": {"covered": {"rev-vdW-DF2": 1.36, "r²SCAN+rVV10": 1.43, "optB88-vdW": 1.37, "RPBE": 1.44, "range": "0.08 eV, 6% of their mean size (0.07 eV without RPBE)"}, "clean": {"rev-vdW-DF2": 1.32, "r²SCAN+rVV10": 1.41, "optB88-vdW": 1.33, "RPBE": 1.38}}, "top_above_the_free_molecule_eV": {"covered": {"rev-vdW-DF2": 0.02, "r²SCAN+rVV10": -0.03, "optB88-vdW": 0.04, "RPBE": 0.69, "range": "0.72 eV, 369% of their mean size (0.07 eV without RPBE)", "signs": "too near zero to tell"}, "clean": {"rev-vdW-DF2": 0.01, "r²SCAN+rVV10": -0.07, "optB88-vdW": 0.05, "RPBE": 0.64}}, "top_above_the_products_eV": {"covered": {"rev-vdW-DF2": 0.95, "r²SCAN+rVV10": 1.08, "optB88-vdW": 0.94, "RPBE": 0.86, "range": "0.22 eV, 23% of their mean size (0.14 eV without RPBE)"}, "clean": {"rev-vdW-DF2": 1.02, "r²SCAN+rVV10": 1.16, "optB88-vdW": 1.0, "RPBE": 0.94}}, "reaction_energy_eV": {"covered": {"rev-vdW-DF2": 0.41, "r²SCAN+rVV10": 0.35, "optB88-vdW": 0.43, "RPBE": 0.58, "range": "0.23 eV, 52% of their mean size (0.08 eV without RPBE)", "signs": "agree"}, "clean": {"rev-vdW-DF2": 0.3, "r²SCAN+rVV10": 0.25, "optB88-vdW": 0.33, "RPBE": 0.44}}, "rise_of_the_top_from_the_clean_face_eV": {"rev-vdW-DF2": 0.01, "r²SCAN+rVV10": 0.03, "optB88-vdW": -0.02, "RPBE": 0.04, "range": "0.06 eV, of values near zero (0.05 eV without RPBE)", "signs": "too near zero to tell"}, "rates": {"about": "By transition-state theory, at kT/h over the highest in free energy of the top and the two sides, with no tunnelling, diffusion or count of equivalent paths. Where two fragments meet, a constant is per site, and is to be multiplied by both coverages. The adsorbate's atoms vibrate harmonically on a rigid slab, with imaginary modes and those under 50 cm⁻¹ raised to that, which understates the entropy of what is loosely bound. They leave out the layer's own vibrations and the entropy of its arrangements.", "°C": [200, 300, 400], "forward": {"rev-vdW-DF2_zero_point_change_to_the_top_eV": -0.24, "rev-vdW-DF2_prefactor_over_the_top_at_300_°C_per_s": "1.9e+12", "log10_rate_constant_per_s": {"rev-vdW-DF2": [0.3, 2.4, 3.9], "r²SCAN+rVV10": [-0.5, 1.8, 3.4], "optB88-vdW": [0.1, 2.3, 3.8], "RPBE": [-0.6, 1.7, 3.3], "range": [0.9, 0.7, 0.6], "range_without_RPBE": [0.8, 0.6, 0.5]}}, "backward": {"rev-vdW-DF2_zero_point_change_to_the_top_eV": -0.11, "rev-vdW-DF2_prefactor_over_the_top_at_300_°C_per_s": "1.8e+13", "log10_rate_constant_per_s": {"rev-vdW-DF2": [4.2, 5.8, 7.0], "r²SCAN+rVV10": [2.8, 4.7, 6.0], "optB88-vdW": [4.3, 5.9, 7.1], "RPBE": [5.1, 6.6, 7.7], "range": [2.3, 1.9, 1.7], "range_without_RPBE": [1.5, 1.2, 1.1]}}, "from_the_gas": {"about": "Of an ideal gas that is trapped at every collision, and then either leaves or takes this step, on 15 sites a nm². It assumes a free way to where the path begins, which may be a ready hole in the layer, so the real chance may be orders of magnitude lower.", "collisions_per_site_and_s_at_10_Pa": [20000.0, 18000.0, 16000.0], "log10_chance_per_collision_if_the_way_in_is_free": {"rev-vdW-DF2": [-2.3, -2.4, -2.4], "r²SCAN+rVV10": [-1.7, -1.9, -2.0], "optB88-vdW": [-2.5, -2.5, -2.5], "RPBE": [-9.4, -8.2, -7.4], "range": [7.7, 6.3, 5.4], "range_without_RPBE": [0.8, 0.6, 0.5]}}}, "in_rev-vdW-DF2": {"apart": {"NH3*": "N to 1 Ir", "H*": "H to 1 Ir", "NH2*": "N to 2 Ir"}, "along_the_path": {"before": {"eV_against_the_top_on_the_structures_mesh": -1.35, "parting_N1–H4_Å": 1.02, "bonded": "N to 1 Ir"}, "top": {"eV_against_the_top_on_the_structures_mesh": 0.0, "parting_N1–H4_Å": 1.68, "bonded": "N to 1 Ir; H to 1 Ir"}, "after": {"eV_against_the_top_on_the_structures_mesh": -0.88, "parting_N1–H4_Å": 3.89, "bonded": "N to 2 Ir; H to 1 Ir"}}, "at_the_top": {"bonds_to_the_slab_Å": {"N1–Ir(s)": [2.02], "H4–Ir(s)": [1.7]}, "own_bonds_Å": {"N1–H2": 1.02, "N1–H3": 1.02}, "bader_charge_e": -0.08, "bader_charges_e": {"N1": -0.95, "H2": 0.39, "H3": 0.38, "H4": 0.1}, "work_function_eV": {"the_layer_alone": 5.55, "with_it": 5.24}, "wavenumbers_cm-1": "791i 157 266 293 481 575 663 797 1322 1464 3360 3483", "to_the_nearest_spectators_Å": ["H2–F(l) 2.52", "H3–F(l) 2.56", "H4–P(l) 3.53"], "structure_Å": "N1 0.00 0.00 1.87; H2 0.85 -0.24 2.39; H3 -0.62 0.61 2.41; H4 -0.78 -1.39 1.36; Ir(s) 0.19 0.37 -0.11; Ir(s) -1.19 -1.99 -0.17; F(l) 2.95 -1.54 2.91; F(l) -2.84 1.78 2.90; P(l) -2.53 -4.35 2.15"}}, "doubts": ["The barrier to getting through the layer from the gas has no estimate here, and may be what limits this step."], "run_times": ["a search for a fragment's layers with the learned potential PET-MAD (128 atoms): 2,328 s on 16 vCPUs (AMD EPYC).", "anneals by molecular dynamics, and relaxations with a learned potential, and not DFT (108 atoms): 124 s on one shared H100.", "relaxations with a learned potential, and not DFT (108 atoms): 2 s on one shared H100.", "rev-vdW-DF2 relaxation of a slab in our DFT code, 5 runs (108 atoms): 72 to 342 s each on 16 vCPUs (AMD EPYC).", "rev-vdW-DF2 single point on a slab in our DFT code, with a search for lower electronic states, 3 runs (108 to 112 atoms): 36 to 1,129 s each on 16 vCPUs (AMD EPYC, Intel Xeon).", "a search for a fragment's poses with the learned potential PET-MAD (100 atoms): 77 s on 16 vCPUs (AMD EPYC).", "a search for a step's saddles with the learned potential PET-MAD, 2 runs (100 to 112 atoms): 969 to 1,802 s each on 16 vCPUs (AMD EPYC, Intel Xeon).", "a search for a fragment's poses among spectators with the learned potential PET-MAD (112 atoms): 255 s on 16 vCPUs (AMD EPYC).", "rev-vdW-DF2 search for a saddle and its ends in our DFT code, with the learned potential PET-MAD choosing the steps (112 atoms): 1,800 s on 16 vCPUs (AMD EPYC).", "r²SCAN+rVV10 single point on a slab in our DFT code, with a search for lower electronic states, 2 runs (108 to 112 atoms): 253 to 948 s each on 16 vCPUs (AMD EPYC, Intel Xeon).", "optB88-vdW single point on a slab in our DFT code, with a search for lower electronic states, 2 runs (108 to 112 atoms): 64 to 280 s each on 16 vCPUs (AMD EPYC, Intel Xeon).", "RPBE single point on a slab in our DFT code, with a search for lower electronic states, 2 runs (108 to 112 atoms): 71 to 148 s each on 16 vCPUs (AMD EPYC, Intel Xeon).", "rev-vdW-DF2 force constants of an adsorbate by finite differences in our DFT code (112 atoms): 1,220 s on 16 vCPUs (Intel Xeon)."]}